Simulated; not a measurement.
{"formula": "Pd3AgZn12", "space_group": "P4/mmm", "property": "orbital make-up of the electronic states", "method": {"name": "r²SCAN, with Löwdin's projections of the states", "program": "our DFT code", "known_error": "In our tests on 61 crystals, our DFT code and VASP agreed within 0.05 eV on a centre and 1 point on a share nine times in ten, but another choice of orbitals often changes a share by 10 to 60% of itself, and typically moves a centre by 0.1 eV, or by 0.3 for an early metal's d and 0.7 for a metal's p."}, "notes": ["Our DFT code projects the states on free atoms' orbitals, made orthogonal by Löwdin's method, and our own script averages over energy, so counts and shares are approximate.", "A shell's centre is the mean energy of the middle 80% of its filled states, over all its element's atoms, and its marks are the means around their 10% and 90% points. Its count includes its share of the bonds, so a formally empty shell has one too.", "In our tests against measurement (in arXiv:1505.05245 and arXiv:2007.11150), r²SCAN put the d states of Zn and Cd 1.6 to 3.2 eV too high.", "Energies are from the Fermi level, and states are counted down to −12 eV, or −17 for Zn 3d. A shell may have gaps between its marks, so its centre is a mean and needn't be a level. Weight in a distant band can pull a mark far out, and the centre too.", "Densities of states are of both spins, and are converged to about 5%, except beside narrow peaks and in dips. Those at the Fermi level are averaged over about 0.1 eV, so beside a steep edge they take in its tail."], "caution": "Some of these results are doubtful; see the notes after them.", "values": {"filled_shells": {"Pd 4d": {"electrons_per_atom": 9.6, "centre_eV": -3.6, "lower_mark_eV": -5.6, "upper_mark_eV": -2.2}, "Ag 4d": {"electrons_per_atom": 9.8, "centre_eV": -5.73, "lower_mark_eV": -7.4, "upper_mark_eV": -4.8}, "Zn 3d": {"electrons_per_atom": 10.0, "centre_eV": -7.85, "lower_mark_eV": -8.4, "upper_mark_eV": -7.2}}, "states_at_the_fermi_level_per_eV_per_atom": 0.28, "mean_states_per_eV_per_atom_in_ranges_from_the_fermi_level": {"−1.5 to 0 eV": 0.31, "−0.3 to 0 eV": 0.29, "0 to 0.3 eV": 0.24, "0 to 1.5 eV": 0.24}, "shares_at_the_fermi_level_percent": {"Pd 4d": 11, "Zn 3d": 2, "Ag 4d": 1, "the rest": 87}, "states_at_the_fermi_level_per_eV_per_atom_of_its_element": {"Pd 4d": 0.16, "Ag 4d": 0.034, "Zn 3d": 0.006}}, "structure": {"cell": {"a": 3.832, "c": 15.348}, "sites": [["Pd", "1a", 0, 0, 0], ["Pd", "2g", 0, 0, 0.2474], ["Ag", "1b", 0, 0, 0.5], ["Zn", "1c", 0.5, 0.5, 0], ["Zn", "1d", 0.5, 0.5, 0.5], ["Zn", "2h", 0.5, 0.5, 0.2462], ["Zn", "4i", 0, 0.5, 0.1233], ["Zn", "4i", 0, 0.5, 0.37]], "relaxed_in": "r²SCAN", "starting_structure": "a calculated one from the Alexandria database"}, "ground_state": {"method": "r²SCAN", "program": "our DFT code", "energy_above_hull_meV_per_atom": 30, "magnetic_order": "none"}, "notes_on_the_results": {"notes": ["Within 1.5 eV of the Fermi level the density of states, per eV and atom and averaged over about 0.1 eV, is highest (0.40) at −1.45 eV. Within 1.5 eV of the Fermi level it is lowest (0.20) at +0.50 eV.", "The rest of the states lies in shells that aren't named, such as most elements' outer s, or in no orbital, as between the atoms. At the Fermi level it is so large that the named shells are a poor description. Most metals' empty p shells aren't projected on, so their neighbours' counts and shares take in part of that weight."]}, "run_times": {"this_property": ["Our DFT code, r²SCAN single point with density of states (16 atoms, 243 k-points, 1,445-point k-mesh for the density of states): 29 s on 16 vCPUs (AMD EPYC)."]}}